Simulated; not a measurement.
{"formula": "KAuS5", "space_group": "Ibam", "property": "point defect", "of": {"defect": "Br on S's site", "site": ["S", "8j", 0.0669, 0.161, 0]}, "method": {"name": "r²SCAN supercell at one k-point, searched from several starting structures in PBEsol, corrected for its size, and set against HSE06's band edges", "program": "VASP 6.6.1, with our DFT code for the band edges and the permittivity, and pydefect 0.10.1 for the correction"}, "notes": ["The band edges are HSE06's, by our DFT code, 2.6 eV apart. Aligned by the mean electrostatic potential, HSE06's valence-band top lies 0.36 eV below r²SCAN's, and its conduction-band bottom 0.26 eV above r²SCAN's, whose gap is 2.00 eV with the supercell's settings. These values leave out spin–orbit coupling, which narrows the ground state's gap by 0.06 eV. Unless it is said below, a deep level stays put while those edges move, so its depth changes by that edge's shift.", "Each charge's spin was chosen at a k-point that splits degenerate levels, and in PBEsol unless another came close there, so a higher one may be the true one. Only the nearest neighbours are listed, so longer bonds may be left out.", "The remaining notes are on the crystal's structure and ground state.", "The gap in r²SCAN is typically 20 to 30% too narrow, by our tests."], "caution": "Some of these results are doubtful; see the notes after them.", "structure": {"cell": {"a": 8.463, "b": 10.869, "c": 15.601}, "sites": [["K", "4a", 0, 0, 0.25], ["K", "4d", 0.5, 0, 0], ["Au", "8g", 0, 0.3633, 0.25], ["S", "8j", 0.0669, 0.161, 0], ["S", "16k", 0.2006, 0.3608, 0.1493], ["S", "16k", 0.2086, 0.1795, 0.1072]], "relaxed_in": "r²SCAN", "starting_structure": "a measured one from the Crystallography Open Database"}, "values": {"stable_charges": null, "transition_levels": null, "formation_energy_with_fermi_level_at_valence_band_top_eV": null, "formation_energy_with_fermi_level_in_mid_gap_eV": null}, "ground_state": {"method": "r²SCAN", "program": "our DFT code", "energy_above_hull_meV_per_atom": 0, "magnetic_order": "none"}, "notes_on_the_results": {"notes": ["Charges from +1 to −1 were calculated, in a supercell of 56 atoms whose images lie 10.4 Å apart. There, at one mean-value k-point, away from Γ, VASP relaxed 15 defect structures with PBEsol, and then, with r²SCAN, the best at each charge that the defect held. A relaxation stops, often at its first step in the second functional, once it is predicted to gain under 4 meV more in the first or 8 meV in the second, and that gain is counted. One that runs out of steps may have up to 50 meV left. The size correction (after Kumagai and Oba) uses a static permittivity of 5.6 to 8.1 by axis. Of three sites it is on the one that is lowest at a charge of +1, by 0.08 and 0.80 eV in PBEsol. Its other charges were started only there, and on another site its levels may differ.", "The defect's levels aren't settled, since at a charge of −1 the whole cell rearranged. Started from the same rearrangement, the perfect supercell gains nothing that matters in PBEsol, so the rearrangement is the defect's own, and reaches too far for this cell.", "The study goes on without counting those runs of the defect, so none of the numbers below is settled. As the Fermi level rises through the gap, the defect's charge goes from +1 to 0, then −1. (+1/0) lies 0.94 eV above the valence-band top and 1.68 eV below the conduction-band bottom. (0/−1) lies 1.67 eV above the valence-band top and 0.94 eV below the conduction-band bottom. A missing state could only deepen the donor level.", "At a charge of +1, it has 2 S at 2.74 to 2.78 Å, where S had 2 S at 2.07 Å, and 2 S atoms have moved 0.8 Å away from the defect's site. At a charge of 0, with one unpaired electron and 62% of the atoms' spin on one S and one Au, it has 1 S at 2.42 Å, where S had 2 S at 2.07 Å (of which 1 S is now 3.33 Å away), and lies 0.6 Å off the site, and 2 S atoms have moved 0.7 to 0.8 Å away from the defect's site. At a charge of −1, with two unpaired electrons and 62% of the atoms' spin on two S, one Br and one Au, it has 7 S at 3.17 to 3.80 Å and 4 K at 3.28 to 3.84 Å, where S had 5 S at 2.07 to 3.88 Å, and lies 0.4 Å off the site, and 2 S atoms have moved 0.8 to 0.9 Å away from the defect's site.", "Formation energy, not settled: 2.01 eV with the Fermi level in mid-gap (1.07 eV at the valence-band top and 1.06 eV at the conduction-band bottom), under the conditions of growth that favour the defect most, with chemical potentials, counted from the elements at 0 K, of −1.37 eV for Br and 0.00 eV for S, in equilibrium with elemental S, solid AuS from our own calculations and solid KBr from the Materials Project.", "At a charge of −1 the defect can capture a hole from the valence-band top, which frees 1.67 eV. Its luminescence isn't settled, since its levels aren't, so these numbers are only for information. The atoms then move, by 8.8 amu^½ Å in mass-weighted distance, and give 0.48 eV to phonons, so the emission peaks at 1.20 eV. Of that relaxation, 0.07 eV is the correction for the cell's size, mostly for the ions' polarisation beyond it. The motion and its forces are only those within the cell. By the forces that set off that motion, the phonons' mean energy is 11 meV, and so the Huang–Rhys factor is 42. That makes the band 0.17 eV wide at half its height in the cold, and 0.37 eV at 300 K. The two states' parabolas cross 0.76 eV up, which is the classical barrier to capture without light. Any error in HSE06's gap passes into these energies.", "At a charge of −1 at least one starting structure didn't settle, or rearranged the whole cell, and is left out. The spin isn't settled, since with no unpaired electrons the charge of −1 lies only about 0.09 eV higher than with two.", "These further numbers aren't settled. Another state at a charge of −1 isn't counted, since the whole cell rearranged. If it is counted, then by r²SCAN's own states, at +1, 0 and −1, (0/−1) lies 1.07 eV below the conduction-band bottom."], "on_the_method": {"known_error": "Twenty donors' levels were 0.15 eV from measured ones on average, but the seven deeper than 0.1 eV were 0.4 off and the worst 1.4; formation energies were 0.5 eV off for Schottky and Frenkel pairs, nearly all in halides, and a like calculation of neutral oxygen vacancies was 0.8 eV off."}}, "run_times": {"this_property": ["Our DFT code, r²SCAN single point (28 atoms, 16 k-points): 8 s on 4 vCPUs (AMD EPYC).", "Our DFT code, HSE06 single point (28 atoms, 16 k-points): 84 s on 32 vCPUs (Intel Xeon).", "Our DFT code, r²SCAN single point with band energies (28 atoms, 36 k-points, bands at 4 k-points): 13 s on 16 vCPUs (Intel Xeon).", "Our DFT code, r²SCAN DFPT Γ-point phonons, permittivity and Born charges with their ground state (28 atoms, 24 k-points, further k-points of its own for the field's response): 2.3 min on 16 vCPUs (AMD EPYC).", "pydefect, finite-size charge corrections, 17 runs: 2 to 3 s each on 4 vCPUs, summing to 40 s.", "Its runs, timed or not, include those on the perfect crystal, and any on an element, but not those behind its hull of competing phases."]}}